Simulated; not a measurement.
{"formula": "CsCuHfS3", "space_group": "Cmcm", "property": "spin–orbit splittings at the band edges", "method": {"name": "r²SCAN with spin–orbit coupling", "program": "our DFT code", "known_error": "In our tests on 11 semiconductors with no atom heavier than tellurium, r²SCAN's split-off energies were typically 5% under the measured ones (in Carrier and Wei, arXiv:cond-mat/0403409), while its gaps are usually too narrow, and its spin splittings have had only one test against measurement (Sakano et al., arXiv:1205.3005)."}, "notes": ["The bands, and so the gap, were made self-consistent with spin–orbit coupling, with no atom moved.", "The crystal has an inversion, which with time reversal keeps every level twofold, so no band's spins are split.", "The remaining notes are on the crystal's structure and ground state.", "r²SCAN puts Cu's and Ag's filled d levels too high, so such a compound's gap is typically 0.6 to 1.1 eV too narrow, and can close."], "structure": {"cell": {"a": 3.758, "b": 15.514, "c": 9.802}, "sites": [["Cs", "4c", 0, 0.2577, 0.25], ["Cu", "4c", 0, 0.535, 0.25], ["Hf", "4a", 0, 0, 0], ["S", "4c", 0, 0.9466, 0.25], ["S", "8f", 0, 0.3907, 0.5496]], "relaxed_in": "r²SCAN", "starting_structure": "a calculated one, made by putting other elements into a structure from the Materials Project or the Crystallography Open Database and relaxing it with the learned potential PET-OMat"}, "values": {"r²SCAN_gap_without_the_coupling_eV": 1.0, "r²SCAN_gap_with_the_coupling_eV": 1.0, "valence_top_at": "Γ", "conduction_bottom_at": "Γ", "valence_spin_splitting_meV": 0, "valence_spin_splitting_coefficient_α_eV_Å": 0, "conduction_spin_splitting_meV": 0, "conduction_spin_splitting_coefficient_α_eV_Å": 0}, "measured": ["Measured: band gap 1.7 eV (powder, diffuse reflectance)."], "ground_state": {"method": "r²SCAN", "program": "our DFT code", "energy_above_hull_meV_per_atom": 0, "magnetic_order": "none"}, "repeats": [{"of": "a study of the band edges with spin–orbit coupling", "report": ["VASP calculated the crystal again in r²SCAN with spin–orbit coupling, self-consistently and with no atom moved. VASP's levels were taken at the k-points of our DFT code's edges. The bands without the coupling are our DFT code's.", "Band gap with the coupling: 0.98 eV, direct, at Γ.", "Without the coupling, neither edge is a threefold level that lies clear of the other bands, so no split-off energy is given.", "The crystal has an inversion, which with time reversal keeps every level twofold, so no band's spins are split."]}], "notes_on_the_results": {"notes": ["Without the coupling, neither edge is a threefold level that lies clear of the other bands, so no split-off energy is given."]}, "run_times": {"this_property": ["Our DFT code, r²SCAN+SOC single point with band energies (12 atoms, 81 k-points, with a search for the band edges over many further k-points): 28 s on 16 vCPUs (Intel Xeon)."]}}